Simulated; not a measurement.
{"formula": "Nd3CoAlS7", "space_group": "P6_3", "property": "altermagnetism and spin splitting", "method": {"name": "r²SCAN", "program": "our DFT code", "known_error": "Its classing of a given order agreed with a second analysis for all 137 antiferromagnets in our tests, so it is as sure as the calculated order and structure."}, "notes": ["These values belong to the calculated collinear order, which may well not be the real one, and another order would have others.", "The class leaves out the moments of the 4f electrons that are held in the core, and so holds only while those have no order of their own.", "The remaining notes are on the crystal's structure and ground state.", "Nd is calculated as trivalent, with its 4f electrons held in the core, so their moment and levels are left out. Its PAW file is pslibrary's, regenerated with an added f projector that was set by agreement with VASP.", "r²SCAN can choose the wrong magnetic order, or give one to a crystal that really has none."], "caution": "The crystal's structure or ground state is in some doubt; see the notes after the results.", "structure": {"cell": {"a": 9.903, "c": 6.196}, "sites": [["Nd", "6c", 0.153, 0.3765, 0], ["Co", "2a", 0, 0, 0.3145], ["Al", "2b", "1/3", "2/3", 0.4237], ["S", "2b", "1/3", "2/3", 0.7826], ["S", "6c", 0.0961, 0.23, 0.5806], ["S", "6c", 0.095, 0.5719, 0.278]], "relaxed_in": "r²SCAN", "starting_structure": "a calculated one from the Materials Project"}, "values": {"is_altermagnet_without_4f_moments": false, "largest_spin_moment_within_a_sphere_without_4f_moments_μB": 2.45, "best_other_order_less_best_altermagnet_meV_per_magnetic_atom": -3.7}, "ground_state": {"method": "r²SCAN", "program": "our DFT code", "energy_above_hull_meV_per_atom": 12, "magnetic_order_without_4f_moments": "antiferromagnetic", "kind_of_order_is_decided_in_this_method": false}, "notes_on_the_results": {"notes": ["In the calculated order, spins are parallel out to 9.29 Å, and opposed in 2/3 of the Co–Co pairs at 9.90 Å and in 2/3 at 10.38 Å. The real crystal's pattern can be another.", "It isn't an altermagnet, since a translation takes one spin's atoms to the other's, which makes the two spins' bands the same at every k-point. Of the orders that were searched, the best altermagnet lies 3.7 meV per Co higher. That compares the best order of each sort on the structure and k-points of the search's rougher runs, and so leaves out what each gains by relaxing.", "The remaining notes are on the crystal's structure and ground state.", "In its magnetic order, a distortion shifts atoms by up to 0.02 Å, which is averaged out in the structure that is given.", "Without a U, the gap in r²SCAN of a compound with moments on an open d shell can be several times too narrow."]}}